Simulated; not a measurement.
{"formula": "BeSnCl4", "space_group": "Pmn2_1", "property": "refractive index and optical absorption", "method": {"name": "r²SCAN+rVV10 by independent particles, moved to HSE06's gap, without excitons, local fields, phonons or spin–orbit coupling", "program": "dft", "known_error": "In our tests on 54 crystals with direct gaps over 1.2 eV, it missed the refractive index measured below the gap by 3% on average, while Abbe numbers were about a quarter too high, and absorption near the edge was often only half the measured."}, "notes": ["The onsets share the error of HSE06's gap. In our tests on 31 oxides and halides of Zn, Cd, Ga, In, Ge, Sn or Sb, HSE06's gap was nearly always narrower than the measured one, by 0.55 eV on average.", "Coordinates of k are in the reciprocal axes of the conventional cell.", "The remaining notes are on the crystal's structure and ground state.", "The gap of a halide in r²SCAN+rVV10 is typically 25 to 35% too narrow, by our tests.", "With spin–orbit coupling a gap in r²SCAN+rVV10 is usually too narrow, so it needn't be nearer the real one than the gap without."], "caution": "Some of these results are doubtful; see the notes after them.", "values": {"refractive_index_at_long_wavelengths": 1.96, "electronic_permittivity": 3.82, "refractive_index_at_589_nm": 2.02, "refractive_index_at_589_nm_by_polarisation": {"along a": 2.01, "along b": 2.01, "along c": 2.05}, "birefringence_at_long_wavelengths": 0.045, "birefringence_at_589_nm": 0.043, "abbe_number": 19, "onset_of_direct_absorption_at_1_per_μm_eV": 4.07, "onset_above_band_gap_eV": 0.12, "onset_of_direct_absorption_at_10_per_μm_eV": 4.14, "direct_absorption_at_589_nm_per_μm": 0, "efficiency_of_an_ideal_solar_cell_0.5_μm_thick_by_direct_absorption_percent": 0.0}, "structure": {"cell": {"a": 8.635, "b": 5.89, "c": 5.973}, "sites": [["Be", "2a", 0, 0.174, 0], ["Sn", "2a", 0, 0.5973, 0.4233], ["Cl", "2a", 0, 0.2049, 0.6647], ["Cl", "2a", 0, 0.8362, 0.0286], ["Cl", "4b", 0.1841, 0.3254, 0.1583]], "relaxed_in": "r²SCAN+rVV10", "starting_structure": "a calculated one from the Alexandria database"}, "ground_state": {"method": "r²SCAN+rVV10", "program": "dft", "energy_above_hull_meV_per_atom": 41, "magnetic_order": "none"}, "notes_on_the_results": {"notes": ["Every transition is moved up by 0.57 eV, which makes the least direct gap 4.07 eV, as in HSE06. The band gap in HSE06 is 3.94 eV, and without phonons nothing is absorbed between the two.", "The transition across r²SCAN+rVV10's least direct gap, at a point near k = (0.25, 0.5, 0), is weak: its Kane energy 2|p|²/m is 0.95 eV, as a mean over polarisations (2.8 along a, 0.00 along b and 0.02 along c). The first transition at that point whose mean Kane energy is 1 eV or more lies 0.81 eV higher. But absorption is strong just above that gap, so the transition across the least direct gap doesn't describe the edge.", "The polarisations' onsets lie close together: their spread, from where one reaches 1 per μm to where all do, is 0.03 eV.", "Up to 11 eV, the mean ε₂, smoothed by 0.1 eV, has peaks of 4.5 at 5.2 eV and 4.8 at 5.9 eV.", "Spin–orbit coupling, which is left out, narrows the least direct gap by 0.14 eV, and may move the onsets by as much."]}, "run_times": {"this_property": ["HSE06 single point with band energies (12 atoms, 24 k-points, bands at 8 k-points): 35 s on 16 vCPUs (Intel Xeon).", "r²SCAN+rVV10 single point with independent-particle optics (12 atoms, 72 k-points, 36-point k-mesh for the optics, 100 bands, k·p interpolation between the k-points): 58 s on 4 vCPUs (Intel Xeon).", "r²SCAN+rVV10 single point with independent-particle optics (12 atoms, 72 k-points, 1 k-point for the optics, 25 empty bands): 45 s on 4 vCPUs (Intel Xeon).", "Together these used 16 vCPU-minutes."]}}